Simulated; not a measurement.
{"material": "amorphous Al₂SiO₅", "defect": "Cl in place of O", "method": "These results are calculated by density functional theory, in the hybrid HSE06 unless a key names another functional. The film is modelled by 6 periodic cells, with no surface, which were chosen from 8 for a low energy, a wide gap and few dangling bonds. First the learned potential PET-MAD-S 1.6 quenched them from the melt at about 70 K/ps, with springs to keep hot anions from pairing. r²SCAN then aged each by keeping whichever of over 100 local disturbances lowered it, and r²SCAN+rVV10 relaxed it to zero stress. Plain r²SCAN then relaxed its atoms once more. Each site is a random O atom of a cell. The film only relaxes about the defect, and isn't melted or annealed with it, so an impurity that was there during growth may be bonded otherwise. Our plane-wave PAW DFT code relaxed each charge at fixed volume and spin, first in r²SCAN (500 eV) from distorted starts and from the neighbouring charges' structures, and then in HSE06 (450 eV) from the best of those, at the k-point (¼, ¼, ¼), with Γ too for the band edges. Spin–orbit coupling and zero-point motion are left out. Charged cells have Kumagai and Oba's correction, and vertical levels that of Gake et al., both in our own code, with the film's dielectric constants from perturbation theory in r²SCAN, at Γ in one to three of its cells.", "known_error": "In our tests, mostly on vacancies, H and main-group guests in oxides and nitrides, a site's thermodynamic level in HSE06 moved by 0.05 eV in VASP at the same structures (root mean square), by 0.2 in a cell four times as large, and by 0.2 with 60% more starts, which moved a mean of six sites by 0.1. Most hardly moved, and a few by 1 eV or more. Those starts moved HSE06's vertical levels by 0.4 eV, and formation energies in both HSE06 and r²SCAN by 0.2, apart from two sites in Si₃N₄. Where we compared them, HSE06's gaps of such cells lay from about 1.5 eV under measured ones (SiO₂ and AlN) to about 1 over (Nb₂O₅), so whether a level near an edge is in a real film's gap isn't settled.", "check_against_measurements": "In HSE06, eleven vertical levels in amorphous oxides were 0.9 eV from measured absorption, photoemission and detrapping energies (root mean square), which misses our bar of 0.6, though an absorption also has the attraction that these leave out. The error in a change was 1.2 eV, against 2.1 for predicting none. HSE06's thermodynamic levels in two silicate glasses failed against redox potentials in melts: under 80% of pairs were in order, and changes were worse than predicting none. A melt compensates each charge and these cells don't, and the errors follow the defect's charge, by about 1 eV for each unit.", "warnings": ["Some of these results are doubtful; see the notes after them."], "definitions": "A level is the Fermi level at which two relaxed charges are equal in energy, whatever barrier lies between them. A vertical level keeps the atoms of its first charge, and has no attraction between electron and hole. Each method's edges are its own highest filled and lowest empty levels of the same cell with nothing added. They can be tail states, and they and the film's own traps can lie on the miscoordinated atoms that a fast quench leaves. U is the level at which a charge gains an electron less that at which it loses one. It is given only at sites where every carrier is on or beside the defect, so its mean needn't be the difference of the mean levels. A carrier counts as spread if under about half of it lies in a sphere of 15 atoms' volume. So small a cell can't hold a shallow, hydrogen-like state. A state with no unpaired electron is spin-restricted. Each method has its own state of each charge, which is the lowest that it found, except that one with a spread carrier has to be 0.7 eV lower to count, and one with a carrier trapped elsewhere 0.5 eV. Charges that weren't tried can be lower, as the film itself can trap further carriers. A bond is any contact within 0.45 Å of the covalent radii's sum that no third atom bridges at over 80°. Formation energies have the Fermi level at the method's own valence edge, and exchange atoms with Cl₂ molecules and O₂ molecules. They leave out what the glass itself gained, where undoing the defect shows a gain. An atom's spin or share is that in its Voronoi cell.", "charges_tried": ["+1", "0", "−1"], "site": "2 of 6", "place_angstrom": [7.28, 7.98, 10.51], "bonds_of_the_O_that_was_there_in_r2scan": "Al at 1.76, Al at 1.77, Al at 1.87 Å", "the_host_cells_atoms_by_number_of_bonds_in_r2scan": {"Al": {"4": 16, "5": 11, "6": 1}, "O": {"2": 30, "3": 38, "4": 2}, "Si": {"4": 13, "5": 1}}, "structure_before_relaxing_made_from_the_r2scan_host": {"lattice_angstrom": [[11.079, -0.088, 0.298], [-0.092, 10.997, 0.283], [0.301, 0.283, 11.0]], "positions_angstrom": {"Al1": [8.32, 9.48, 2.45], "Al2": [10.05, 2.22, 4.57], "Al3": [3.9, 4.94, 5.6], "Al4": [10.62, 6.99, 7.63], "Al5": [1.14, 9.15, 8.44], "Al6": [11.02, 3.93, 8.86], "Al7": [6.73, 7.76, 1.26], "Al8": [3.5, 9.99, 9.4], "Al9": [7.45, 3.25, 11.13], "Al10": [9.58, 10.1, 8.43], "Al11": [2.56, 9.08, 6.22], "Al12": [9.04, 7.84, 9.87], "Al13": [9.25, 2.22, 7.67], "Al14": [9.83, 6.77, 1.88], "Al15": [8.51, 3.86, 2.86], "Al16": [9.54, 1.32, 1.43], "Al17": [9.08, 5.54, 4.96], "Al18": [2.67, 10.23, 3.21], "Al19": [0.98, 4.23, 3.86], "Al20": [1.66, 1.98, 1.41], "Al21": [7.14, 1.62, 5.82], "Al22": [6.53, 9.28, 9.59], "Al23": [8.64, 0.31, 10.36], "Al24": [6.57, 4.61, 5.22], "Al25": [4.54, 7.04, 9.1], "Al26": [0.09, 7.11, 4.33], "Al27": [6.05, 2.32, 2.96], "Al28": [8.04, 5.15, 8.1], "O29": [1.95, 9.27, 10.18], "O30": [0.46, 5.68, 8.0], "O31": [9.19, 2.15, 3.0], "O32": [6.58, 2.79, 4.61], "O33": [3.12, 4.11, 4.31], "O34": [7.68, 5.02, 3.88], "O35": [10.85, 0.31, 4.79], "O36": [7.87, 5.13, 6.3], "O37": [8.77, 2.04, 11.02], "O38": [8.8, 9.84, 4.04], "O39": [9.01, 0.75, 8.56], "O40": [4.33, 9.93, 3.52], "O41": [2.69, 5.3, 6.7], "O42": [7.09, 3.27, 1.89], "O43": [9.29, 3.86, 8.23], "O44": [2.78, 7.23, 0.8], "O45": [4.39, 2.6, 2.6], "O46": [6.68, 2.18, 7.42], "O47": [2.12, 1.47, 8.75], "O48": [9.19, 9.67, 6.52], "O49": [2.08, 0.93, 2.95], "O50": [10.76, 4.17, 10.54], "O51": [5.41, 6.93, 7.6], "O52": [6.47, 0.67, 2.85], "O53": [2.1, 10.29, 4.94], "O54": [2.97, 2.56, 10.99], "O55": [4.42, 0.45, 9.49], "O56": [5.19, 3.97, 6.36], "O57": [4.92, 6.14, 10.51], "O58": [1.19, 8.13, 6.9], "O59": [0.13, 1.49, 0.96], "O60": [1.9, 1.23, 6.1], "O61": [2.02, 9.55, 1.78], "O62": [4.74, 0.02, 0.97], "O63": [0.26, 10.78, 8.01], "O64": [2.81, 6.72, 8.91], "O65": [0.75, 2.51, 4.41], "O66": [9.88, 6.75, 10.98], "O67": [11.14, 8.75, 4.73], "O68": [10.19, 6.49, 6.04], "O69": [4.82, 8.81, 9.49], "O70": [8.16, 4.76, 10.61], "O71": [8.91, 10.67, 1.36], "O72": [9.78, 6.63, 3.64], "O73": [10.52, 8.4, 8.78], "O74": [4.28, 3.05, 8.61], "O75": [5.27, 7.12, 1.75], "O76": [6.09, 2.35, 10.58], "O77": [10.08, 4.07, 4.4], "O78": [3.99, 8.23, 5.79], "O79": [9.46, 4.86, 1.74], "O80": [6.57, 9.38, 2.09], "O81": [3.86, 5.07, 1.9], "O82": [1.8, 3.55, 2.3], "O83": [0.22, 7.73, 1.23], "O84": [6.73, 8.28, 5.76], "O85": [7.4, 9.39, 8.09], "O86": [1.94, 4.03, 8.9], "O87": [8.38, 7.82, 1.85], "O88": [5.28, 6.05, 5.12], "O89": [6.83, 10.92, 5.97], "O90": [6.76, 10.86, 10.44], "O91": [8.91, 6.65, 8.48], "O92": [9.09, 9.67, 10.1], "O93": [6.51, 4.49, 8.61], "O94": [1.26, 5.91, 4.01], "O95": [2.74, 9.84, 7.84], "O96": [8.93, 1.95, 5.95], "O97": [11.11, 2.34, 7.89], "Si98": [5.34, 7.43, 6.08], "Si99": [1.15, 1.21, 7.51], "Si100": [1.43, 0.9, 4.54], "Si101": [9.64, 5.13, 11.1], "Si102": [5.55, 0.85, 10.54], "Si103": [7.43, 9.55, 6.48], "Si104": [10.03, 9.82, 5.03], "Si105": [1.62, 8.35, 0.8], "Si106": [2.1, 5.53, 8.14], "Si107": [5.66, 3.39, 7.85], "Si108": [2.92, 2.74, 9.41], "Si109": [3.39, 3.83, 2.73], "Si110": [5.46, 10.49, 2.56], "Si111": [4.12, 6.33, 0.95], "Cl112": [7.28, 7.98, 10.51]}}, "gap_in_hse06_ev": 5.74, "gap_in_r2scan_ev": 4.62, "levels": [{"charges": "+1/0", "above_valence_edge_in_hse06_ev": 4.59, "below_conduction_edge_in_hse06_ev": 1.15, "above_valence_edge_in_r2scan_ev": 3.65, "notes_on_hse06": ["Here a carrier lies mainly on the film's atoms beyond the defect's first neighbours at charge 0, in a trap that the film has anyway or that the defect made."]}, {"charges": "0/−1", "above_valence_edge_in_hse06_ev": 5.79, "below_conduction_edge_in_hse06_ev": -0.04, "above_valence_edge_in_r2scan_ev": 5.0, "notes_on_hse06": ["Here it lies above the conduction edge, so charge −1 is at best metastable.", "Here a carrier lies mainly on the film's atoms beyond the defect's first neighbours at charge 0 and −1, in a trap that the film has anyway or that the defect made."]}], "states_in_hse06": [{"charge": "+1", "unpaired_electrons": 0, "lowest_of_the_charges_tried_at_fermi_levels": "below 4.59 eV", "formation_energy_in_hse06_ev": 0.97, "formation_energy_in_r2scan_ev": 1.77, "correction_included_in_hse06_ev": 0.37, "bonds_of_the_added_Cl": "Al at 2.28, Al at 2.32, Al at 2.32 Å", "unpaired_electrons_tried_in_either_method": [0], "starts": {"HSE06": 1, "r²SCAN": 7}, "largest_force_ev_per_angstrom": 0.006, "relaxed_positions_of_atoms_that_moved_over_0.15_angstrom": {"Al7": [6.51, 7.73, 1.69], "Al12": [9.25, 7.77, 9.79], "Al22": [6.38, 9.43, 9.5], "Al25": [4.39, 7.11, 9.09], "O40": [4.32, 10.05, 3.6], "O44": [2.42, 7.12, 0.84], "O57": [4.65, 6.2, 10.52], "O64": [2.67, 6.81, 8.87], "O75": [4.9, 7.34, 1.72], "O80": [6.54, 9.39, 2.28], "O83": [-0.01, 8.0, 1.23], "O85": [7.19, 9.46, 8.02], "O87": [8.24, 7.74, 1.89], "O92": [8.93, 9.53, 9.99], "Si105": [1.47, 8.43, 0.81], "Si111": [3.85, 6.37, 0.97], "Cl112": [7.05, 7.46, 10.45]}}, {"charge": "0", "unpaired_electrons": 1, "carriers": "some trapped elsewhere in the film", "lowest_of_the_charges_tried_at_fermi_levels": "above 4.59 eV", "formation_energy_in_hse06_ev": 5.56, "formation_energy_in_r2scan_ev": 5.42, "bonds_of_the_added_Cl": "Al at 2.19, Al at 2.24 Å", "atoms_with_most_spin": [{"atom": "Al7", "spin": 0.63, "from_the_added_atom_angstrom": 3.0, "bonds": "O at 1.73, O at 1.84, O at 1.88 Å"}], "other_minima": [{"uncorrected_energy_over_this_in_hse06_ev": 0.55, "unpaired_electrons": 1}], "unpaired_electrons_tried_in_either_method": [1], "starts": {"HSE06": 3, "r²SCAN": 12}, "largest_force_ev_per_angstrom": 0.025, "relaxed_positions_of_atoms_that_moved_over_0.15_angstrom": {"Al7": [6.4, 7.52, 2.32], "Al12": [9.21, 7.75, 9.8], "O40": [4.29, 10.08, 3.66], "O44": [2.39, 7.14, 0.82], "O45": [4.43, 2.78, 2.51], "O57": [4.59, 6.15, 10.54], "O64": [2.69, 6.8, 8.85], "O75": [4.9, 7.61, 1.46], "O80": [6.53, 9.35, 2.5], "O81": [3.87, 5.33, 2.08], "O83": [-0.04, 8.03, 1.23], "O85": [7.22, 9.48, 8.06], "O87": [8.2, 7.76, 1.84], "O91": [9.04, 6.59, 8.41], "O92": [8.92, 9.53, 10.01], "Si105": [1.44, 8.44, 0.81], "Si110": [5.45, 10.55, 2.72], "Si111": [3.87, 6.49, 0.96], "Cl112": [7.07, 7.36, 10.35]}}, {"charge": "−1", "unpaired_electrons": 0, "carriers": "some trapped elsewhere in the film", "formation_energy_in_hse06_ev": 11.35, "formation_energy_in_r2scan_ev": 10.41, "correction_included_in_hse06_ev": 0.26, "bonds_of_the_added_Cl": "Al at 2.17, Al at 2.23 Å", "trapped_pairs": [{"what": "a pair of electrons", "mainly_on": [{"atom": "Al7", "share": 0.55, "from_the_added_atom_angstrom": 3.2, "bonds": "O at 1.80, O at 1.96, O at 2.28 Å"}]}], "other_minima": [{"uncorrected_energy_over_this_in_hse06_ev": 0.61, "unpaired_electrons": 2, "carriers": "some away from the defect"}], "unpaired_electrons_tried_in_either_method": [0, 2], "starts": {"HSE06": 2, "r²SCAN": 19}, "largest_force_ev_per_angstrom": 0.037, "relaxed_positions_of_atoms_that_moved_over_0.15_angstrom": {"Al7": [6.22, 7.44, 2.55], "Al12": [9.22, 7.75, 9.87], "O34": [7.78, 4.89, 3.94], "O40": [4.31, 10.08, 3.65], "O44": [2.37, 7.1, 0.75], "O45": [4.4, 2.79, 2.49], "O57": [4.62, 6.14, 10.53], "O66": [10.06, 6.67, 10.96], "O75": [4.85, 7.68, 1.42], "O77": [10.21, 4.08, 4.51], "O80": [6.53, 9.37, 2.41], "O81": [3.85, 5.34, 2.05], "O83": [0.01, 8.03, 1.24], "O92": [8.93, 9.54, 10.06], "Si105": [1.48, 8.43, 0.79], "Si109": [3.39, 3.99, 2.71], "Si110": [5.48, 10.55, 2.7], "Si111": [3.88, 6.51, 0.93], "Cl112": [7.09, 7.35, 10.38]}}], "notes_on_the_results": {"warnings": ["HSE06 often shares a hole between two O in silica, as at five of our six sites of Al there, where spin resonance finds it on one."]}}